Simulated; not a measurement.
{"material": "Au(001) on SiO₂(111) (α-cristobalite structure)", "family": "metal films on oxides and halides", "design": {"metal": "Au(001)", "substrate": "cristobalite-SiO2(111)"}, "interface": "Au(001) on SiO₂(111) (α-cristobalite structure)", "metal_structure": "fcc", "model": "A clean film on a clean face, at 0 K. It is strained to a common cell with at least six of its atoms to a layer, and never to a smaller one or a multiple of that, even where the two lattices match, so it usually meets the face at many different sites. The work of adhesion is the work to part them, or twice the metal's surface energy if that is less. The contact angle follows from it by the Young–Dupré equation.", "method": "r²SCAN+rVV10 with PAW, in the DFT code. The learned potential PET-MAD searched for the face's reconstruction and the film's placing, and DFT relaxed the lowest that it found, with the ceramic's lower half held and the film's outer layers rigid. There is no dipole correction. The film was laid on two reconstructions. The first is from a search of the face's smallest cell, and the second is the lowest that fits this cell from further searches, of larger cells too. The work is counted from the more stable interface, which is the second, to the lower of the two bare slabs and of the two free films. The structures, the distances and the work before the sides relax are that interface's. Each material's crystal, the ceramic's surface energy and the metal's were calculated once beforehand, and aren't among this design's timed runs. The crystals are from the DFT code, and a surface energy whose method isn't given above is from the DFT code.", "check_against_measurements": {"summary": "The work of adhesion was compared with published wetting, mostly read at second hand (Harding 1970, Ogino 1973, Li 1992, Gladkikh 2015, and others). Nearly all is of liquid drops, whose works were divided by 0.78, the median ratio of the liquids' measured tensions to the calculated surface energies. On 46 pairs, changes were 0.73 J/m² off, against 0.84 for predicting none, but changes of substrate alone were no better than predicting none, and Fe, Co and Ni on silica came out about 1 J/m² too low. So the least change is supported only for a change of metal. A single contact angle, fitted to all pairs, does better, at 0.60. Pairs that reacted in the laboratory were left out, though some are allowed here, such as Ti on MgO. The angle was not scored, and the height and the barrier are unchecked. Three pairs that were found later, on Y₂O₃ and BaTiO₃, were missed by 0.4 to 0.6 J/m², and leave those figures nearly as they are. Only 16 of the listed crystals were compared, so the rest are unchecked, as are films of Sb, Bi and compounds.", "properties": {"work of adhesion": {"bar": "missed, with an error in a change of 0.73 J/m² where at most 0.45 was allowed, and 73% of signs right where 80% were needed", "least_change_taken_as_resolved": "0.8 J/m²"}}, "failed": {"a work of adhesion's change between two substrates": "an error in a change of 0.68 J/m², against a bar of 0.45 and 0.60 for predicting no change"}}, "warnings": ["To fit the cell, the film is strained by over 7% in one direction, far more than a thick film would hold. The work to part is that strained film's, while the metal's surface energy, which sets the contact angle and caps the work of adhesion, is the unstrained one."], "caution": "Some of these results are doubtful; see the notes after them.", "work_of_adhesion_J_per_m2": 0.27, "work_to_part_J_per_m2": 0.27, "work_to_part_before_sides_relax_J_per_m2": 0.28, "work_to_part_by_PET_MAD_J_per_m2": 0.06, "given_back_as_sides_relax_J_per_m2": {"film": 0.0, "ceramic": 0.0}, "contact_angle_degrees": 143, "metal_surface_energy_J_per_m2": 1.39, "ceramic_surface_energy_mean_of_both_faces_J_per_m2": null, "first_layer_above_highest_ceramic_atom_angstrom": 2.81, "first_layer_to_nearest_ceramic_atom": {"Au–Si": {"least_angstrom": 3.87, "mean_angstrom": 4.32, "film_atoms": 6, "film_atoms_near_the_least": 3, "near_means_within_angstrom": 0.35}, "Au–O": {"least_angstrom": 2.84, "mean_angstrom": 3.59, "film_atoms": 6, "film_atoms_near_the_least": 3, "near_means_within_angstrom": 0.35}}, "in_the_top_angstrom_of_a_cell_of_the_bare_face": "3 O and 2 Si, for the reconstruction under the film", "area_angstrom2": 52.5, "film_principal_strains": [0.087, -0.0422], "angle_as_laid_between_film_shortest_in_plane_bond_and_face_shortest_repeat_degrees": 23.7, "k_mesh": [4, 4, 1], "electron_barrier_with_HSE06_edges_eV": 2.95, "ceramic_HSE06_gap_on_its_mesh_eV": 7.63, "barrier_range_over_the_middle_atoms_eV": 0.47, "barrier_definition": "The bulk's HSE06 conduction edge, lined up on the electrostatic potential at the slab's middle atoms, less the slab's r²SCAN+rVV10 Fermi level. The range is the span of those atoms' line-ups. That span is between single sites of a thin, relaxed slab, and isn't the mean's error. In 173 test designs the innermost atoms alone moved the mean by at most about 0.25 eV.", "crystals": ["SiO₂ is indexed in P41212, with a = 4.897 Å, c = 6.746 Å, as DFT relaxed it. It started from the Crystallography Open Database's entry 9009686, which PET-MAD relaxed first."], "structure_relaxed_by_PET_MAD": {"cell_angstrom": [[6.925, 0.0, 0.0], [-3.463, 7.583, 0.0], [0.0, 0.0, 31.571]], "elements": ["Si", "O", "O", "O", "Si", "O", "O", "O", "Si", "O", "Si", "O", "Si", "O", "O", "O", "Si", "O", "O", "O", "Si", "O", "Si", "O", "Si", "O", "O", "O", "Si", "O", "O", "O", "Si", "O", "Si", "O", "Si", "O", "O", "O", "Si", "O", "O", "O", "Si", "O", "Si", "O", "Au", "Au", "Au", "Au", "Au", "Au", "Au", "Au", "Au", "Au", "Au", "Au", "Au", "Au", "Au", "Au", "Au", "Au", "Au", "Au", "Au", "Au", "Au", "Au"], "positions_angstrom": [[4.87, 2.553, 6.587], [4.514, 3.784, 5.529], [-0.776, 6.009, 5.5], [5.914, 1.303, 6.311], [-2.127, 5.378, 5.773], [3.436, 1.876, 6.882], [-1.386, 3.483, 7.754], [3.511, 6.26, 6.253], [6.654, 0.058, 7.12], [1.288, 3.142, 7.768], [2.195, 1.812, 7.914], [1.179, 0.565, 7.672], [0.019, 3.789, 8.517], [0.3, 5.366, 8.651], [2.214, 7.22, 8.347], [2.909, 1.812, 9.36], [1.39, 6.3, 9.413], [-0.203, 3.077, 9.958], [2.387, 5.367, 10.265], [0.516, 7.231, 10.412], [3.456, 1.141, 10.718], [4.715, 4.555, 10.861], [-1.303, 3.244, 11.119], [4.715, 1.932, 11.377], [3.463, 5.339, 11.508], [-2.973, 6.812, 11.922], [2.32, 1.102, 11.822], [-0.593, 3.438, 12.586], [1.433, 0.198, 12.784], [2.642, 4.706, 12.755], [-1.134, 6.914, 13.841], [0.559, 1.262, 13.58], [-0.1, 2.676, 13.917], [2.122, 6.158, 15.04], [2.296, 4.663, 14.33], [1.012, 3.693, 14.594], [-1.123, 7.048, 15.46], [3.392, 0.691, 15.83], [5.606, 2.18, 14.906], [3.671, 4.121, 15.009], [4.751, 1.582, 16.158], [-1.128, 5.471, 16.075], [5.573, 0.424, 16.995], [4.615, 2.991, 17.059], [4.472, 4.495, 16.375], [0.883, -0.01, 15.937], [2.965, 6.812, 16.304], [3.432, 5.497, 17.204], [3.463, 5.42, 20.008], [7.525, 4.153, 20.017], [2.324, 7.956, 20.014], [6.403, 6.694, 20.008], [1.173, 10.478, 20.008], [5.227, 9.214, 20.015], [5.507, 4.782, 21.981], [2.634, 3.52, 21.994], [4.358, 7.304, 21.979], [1.478, 6.046, 22.0], [3.202, 9.833, 21.991], [0.321, 8.576, 22.0], [3.499, 5.406, 24.02], [7.539, 4.142, 24.02], [2.345, 7.934, 24.02], [6.385, 6.67, 24.02], [1.191, 10.461, 24.02], [5.23, 9.197, 24.02], [5.519, 4.774, 26.071], [2.634, 3.51, 26.071], [4.365, 7.302, 26.071], [1.479, 6.038, 26.071], [3.211, 9.829, 26.071], [0.325, 8.565, 26.071]]}, "structure_relaxed_by_DFT": {"cell_angstrom": [[6.925, 0.0, 0.0], [-3.463, 7.583, 0.0], [0.0, 0.0, 31.571]], "elements": ["Si", "O", "O", "O", "Si", "O", "O", "O", "Si", "O", "Si", "O", "Si", "O", "O", "O", "Si", "O", "O", "O", "Si", "O", "Si", "O", "Si", "O", "O", "O", "Si", "O", "O", "O", "Si", "O", "Si", "O", "Si", "O", "O", "O", "Si", "O", "O", "O", "Si", "O", "Si", "O", "Au", "Au", "Au", "Au", "Au", "Au", "Au", "Au", "Au", "Au", "Au", "Au", "Au", "Au", "Au", "Au", "Au", "Au", "Au", "Au", "Au", "Au", "Au", "Au"], "positions_angstrom": [[4.87, 2.553, 6.587], [4.514, 3.784, 5.529], [-0.776, 6.009, 5.5], [5.914, 1.303, 6.311], [-2.127, 5.378, 5.773], [3.436, 1.876, 6.882], [-1.386, 3.483, 7.754], [3.511, 6.26, 6.253], [6.654, 0.058, 7.12], [1.288, 3.142, 7.768], [2.195, 1.812, 7.914], [1.179, 0.565, 7.672], [0.019, 3.789, 8.517], [0.3, 5.366, 8.651], [2.214, 7.22, 8.347], [2.909, 1.812, 9.36], [1.39, 6.3, 9.413], [-0.203, 3.077, 9.958], [2.387, 5.367, 10.265], [0.516, 7.231, 10.412], [3.456, 1.141, 10.718], [4.715, 4.555, 10.861], [-1.303, 3.244, 11.119], [4.715, 1.932, 11.377], [3.463, 5.339, 11.508], [-2.98, 6.817, 11.907], [2.313, 1.101, 11.809], [-0.588, 3.452, 12.574], [1.424, 0.202, 12.782], [2.646, 4.694, 12.744], [-1.149, 6.921, 13.835], [0.54, 1.27, 13.555], [-0.102, 2.688, 13.914], [2.116, 6.172, 15.008], [2.299, 4.672, 14.326], [1.016, 3.698, 14.581], [-1.131, 7.063, 15.462], [3.38, 0.717, 15.8], [5.603, 2.196, 14.888], [3.675, 4.137, 14.996], [4.742, 1.602, 16.147], [-1.134, 5.488, 16.066], [5.561, 0.438, 16.963], [4.611, 3.008, 17.036], [4.464, 4.514, 16.375], [0.869, 0.006, 15.913], [2.953, 6.826, 16.287], [3.414, 5.513, 17.174], [3.467, 5.41, 20.01], [7.501, 4.14, 19.969], [2.347, 7.954, 20.004], [6.387, 6.683, 19.964], [1.19, 10.478, 20.003], [5.208, 9.198, 19.968], [5.511, 4.787, 21.927], [2.613, 3.512, 21.918], [4.36, 7.309, 21.924], [1.46, 6.041, 21.924], [3.207, 9.839, 21.937], [0.31, 8.573, 21.921], [3.49, 5.411, 23.896], [7.53, 4.147, 23.896], [2.336, 7.938, 23.896], [6.376, 6.675, 23.896], [1.182, 10.466, 23.896], [5.222, 9.202, 23.896], [5.51, 4.779, 25.946], [2.625, 3.515, 25.946], [4.356, 7.306, 25.946], [1.47, 6.043, 25.946], [3.202, 9.834, 25.946], [0.316, 8.57, 25.946]]}, "notes_on_the_results": {"warnings": ["The face's reconstructions come from short searches, so the film or the bare face may prefer yet another."], "why_null": "Values of ceramic_surface_energy_mean_of_both_faces_J_per_m2 that aren't known to be sound are left out."}, "run_times": ["search of a film's placings with PET-MAD (72 atoms): 78 s on 16 vCPUs (AMD EPYC).", "r²SCAN+rVV10 relaxation of a slab, 5 runs (24 to 72 atoms): 128 to 209 s each on 16 vCPUs (AMD EPYC, Intel Xeon).", "r²SCAN+rVV10 single point of a bare slab, 2 runs (48 atoms): 30 to 45 s each on 16 vCPUs (Intel Xeon).", "r²SCAN+rVV10 single point of a bare film in the DFT code, 2 runs (24 atoms): 29 to 41 s each on 16 vCPUs (Intel Xeon).", "r²SCAN+rVV10 single point of a joined cell, 2 runs (72 atoms): 53 to 59 s each on 16 vCPUs (Intel Xeon).", "r²SCAN+rVV10 single point of a crystal (12 atoms): 40 s on 16 vCPUs (Intel Xeon).", "HSE06 single point of a crystal (12 atoms): 16 s on 16 vCPUs (Intel Xeon).", "search of a film's placings with PET-MAD (72 atoms): 51 s on 16 vCPUs (Intel Xeon).", "r²SCAN+rVV10 relaxation of a joined cell (72 atoms): 160 s on 16 vCPUs (AMD EPYC).", "r²SCAN+rVV10 relaxation of a bare slab, 2 runs (48 atoms): 43 to 61 s each on 16 vCPUs (Intel Xeon).", "r²SCAN+rVV10 relaxation of a bare film in the DFT code, 2 runs (24 atoms): 53 to 122 s each on 16 vCPUs (Intel Xeon)."]}